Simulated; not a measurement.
{"formula": "Sr5Pd2Ag2", "space_group": "Cmce", "property": "electric field gradients and quadrupole couplings", "method": {"name": "r²SCAN", "program": "our DFT code", "known_error": "In our tests on 74 crystals, 83 quadrupole couplings of various elements lay typically 10% from the measured ones, and within 25% four times in five, though small ones can be far off."}, "notes": ["The gradients are for atoms at rest. Vzz is the tensor's principal value of largest size. A coupling is the size of eQVzz/h, for the isotope's tabulated quadrupole moment Q (Stone, IAEA, INDC(NDS)-0833, 2021). A site's number counts its element's sites in the structure's order.", "The gradient at Pd is what is left of large parts that cancel. In our repeats of gradients over 0.3 × 10²¹ V/m² that passed our other checks, our DFT code's and VASP's sizes differed by over a quarter at 3 of 36 sites of Pd and 12 of 55 of Pt."], "caution": "Some of these results are doubtful; see the notes after them.", "values": {"sites": {"Sr1": {"Vzz_1e21_V_per_m2": 2.27, "asymmetry": 0.25, "isotope": "87Sr", "quadrupole_coupling_size_MHz": 16.8, "highest_NQR_line_MHz": 2.78}, "Sr2": {"Vzz_1e21_V_per_m2": 0.91, "asymmetry": 0.66, "isotope": "87Sr", "quadrupole_coupling_size_MHz": 6.71, "highest_NQR_line_MHz": 1.08}, "Pd": {"Vzz_1e21_V_per_m2": -6.26, "asymmetry": 0.27, "Vzz_axis": "towards a neighbouring Pd", "isotope": "105Pd", "quadrupole_coupling_size_MHz": 99.9, "highest_NQR_line_MHz": 29.6}, "Ag": {"Vzz_1e21_V_per_m2": 1.35, "asymmetry": 0.78}}}, "structure": {"cell": {"a": 16.375, "b": 8.293, "c": 8.278}, "sites": [["Sr", "4a", 0, 0, 0], ["Sr", "16g", 0.1313, 0.1706, 0.333], ["Pd", "8f", 0, 0.1197, 0.6202], ["Ag", "8d", 0.205, 0, 0]], "relaxed_in": "r²SCAN", "starting_structure": "a calculated one from the Alexandria database"}, "ground_state": {"method": "r²SCAN", "program": "our DFT code", "energy_above_hull_meV_per_atom": 45, "magnetic_order": "none"}, "notes_on_the_results": {"notes": ["By Löwdin's projections, Pd's d orbitals hold 9.48 electrons, and dxy + dx²−y² − (dxz + dyz)/2 − dz² is +0.01, with z along the axis of Vzz. These counts move charge from anions to cations, so they compare only between sites with like neighbours, and to about 0.03 electron. A positive imbalance makes Vzz more positive, but uneven p orbitals, which aren't counted, often outweigh it.", "At Sr1, Sr2 and Ag, a coarser mesh of k-points may change the gradient by up to a quarter, or by 0.04 × 10²¹ V/m² where it is small."]}, "run_times": {"this_property": ["Our DFT code, r²SCAN single point with electric field gradients, 2 runs (18 atoms): 20 s (144 k-points) and 42 s (320 k-points) on 16 vCPUs (Intel Xeon).", "Our DFT code, r²SCAN single point (18 atoms, 144 k-points): 38 s on 16 vCPUs (Intel Xeon).", "Together these used 27 vCPU-minutes."]}}